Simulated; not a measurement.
{"title": "Si₂H₆(g) → SiH₃* + SiH₃*, at the two atoms of one dimer (bare Ge and bare Ge) on otherwise H-covered Ge₀.₈₇₅Sn₀.₁₂₅(001)-2×1, strained to the lattice of Ge (−1.9%)", "sort": "dissociative adsorption", "process": "epitaxy on Ge₀.₈₇₅Sn₀.₁₂₅ from the vapour, or its doping, pretreatment or contamination", "equation": "Si₂H₆(g) → SiH₃* + SiH₃*", "surface": "H-covered Ge₀.₈₇₅Sn₀.₁₂₅(001)-2×1, strained to the lattice of Ge (−1.9%): rows of dimers, eight to a cell. Each dangling bond bears H, except at the reacting site. The site is the two atoms of one dimer (Ge and Ge), which are bare. What it costs to uncover a site isn't counted. In the equation, * marks a group on the surface.", "molecules": ["disilane"], "series": [{"series": "dissociative adsorption, as the crystal changes (reaction: Si₂H₆(g) → SiH₃* + SiH₃*; face: (001)-2×1; cover of the other sites: H; strain: that of growth on Ge; at the two atoms of one dimer (bare Ge and bare Ge))", "what_changes": "the crystal", "here": "Ge₀.₈₇₅Sn₀.₁₂₅"}, {"series": "dissociative adsorption, as the reaction changes (crystal: Ge₀.₈₇₅Sn₀.₁₂₅; face: (001)-2×1; cover of the other sites: H; strain: that of growth on Ge; at the two atoms of one dimer (bare Ge and bare Ge))", "what_changes": "the reaction", "here": "Si₂H₆(g) → SiH₃* + SiH₃*"}], "method": {"slab": "The slab has 7 atomic layers, and was built, before its strain, at the weighted mean of the r²SCAN+rVV10 lattice constants of Ge and Sn. Its atoms are in one fixed random arrangement, apart from the site's, and other arrangements would give other values. Its lowest two layers are held, as is the underside's ending of H. The top's reconstruction and cover were chosen, and weren't tested against others. For this record DFT relaxed all but the 64 held atoms of the slab's 158 (Sn₁₃Ge₉₉H₄₆), in a periodic cell of 16.00 by 16.00 Å at 90° (2.56 nm²) that is 27.5 Å high.", "dft": "Plane-wave PAW DFT in our DFT code, with a cutoff of 510 eV (around which the plane waves fade out), the single k-point (0.25, 0.25), Gaussian smearing of 0.02 eV and a dipole correction. Each gas is one molecule in a box, at the same cutoff. Structures were converged on r²SCAN+rVV10's own forces, to 0.03 eV/Å unless a doubt says otherwise, by our optimiser, in which a learned potential only chooses the next point. Each energy is then a single point with a search for lower electronic states, magnetic ones included. The values in HSE06-D3(BJ), rev-vdW-DF2 and RPBE are such single points on r²SCAN+rVV10's structures, and not those methods' own minima or saddles. RPBE has no dispersion term, so can put a state that dispersion binds, as it does a large adsorbed molecule, far too high.", "search": "Paths were searched with the potential PET-MAD (PET-MAD-S 1.6, learned from r²SCAN without spin), with D3(BJ) added. From 2 choices of reacting atoms it relaxed 132 poses with the bonds half made, tried to climb from 25 of them to saddles, and drove the bonds from 10 other starts, and found 9 paths, repeats included. 3 of the lowest paths were then tried in DFT. The record gives one that runs downhill from the gas if there is one, and otherwise the lowest, preferring those without side reactions. Each saddle has a negative curvature in DFT, and was followed down on both sides. A lower path, or another reaction altogether, may exist. Any barrier between the gas and the path's start wasn't searched for in DFT.", "zero_point_terms": "They are harmonic, from the vibrations of 14 atoms at and around the reacting bonds, with all the others held. Each is for r²SCAN+rVV10's own states, and needn't suit a method whose value is between others.", "warnings": "The optimiser's points go through the program's interface for dynamics, which can warn of a trajectory's energy whenever the search jumps to an unrelated structure. A real change of electronic state at a given structure shows against its single point, and is then listed as a doubt."}, "known_errors": ["This sort of step missed our check against measurements. Against 3 measured activation energies of hydrides' and HCl's sticking on Si(001) and Ge(001), with zero-point terms added and the lowest of our mechanisms for each, r²SCAN+rVV10 was off by 0.33 eV on average (98% of their mean size), and too low in each. On the same structures the error was 0.26 eV (77%) in HSE06-D3(BJ), 0.21 eV (62%) in rev-vdW-DF2, 0.19 eV (57%) in RPBE. An apparent activation energy of sticking is only a rough measure of the saddle's energy from the gas.", "In 94 random steps of this kind, a second search with two to four times the tries found a path more than 0.1 eV lower, or one with no barrier, in 6, where barriers averaged 1.0 eV. Six slower ones hadn't ended, and neither search can find a mechanism that wasn't among its routes.", "On our structures, mostly of non-metals, VASP's single points repeated 133 of r²SCAN+rVV10's barriers to 0.008 eV on average (1% of their mean size), and 159 reaction energies to 0.012 eV (1%). A finer k-mesh moved such values by under 0.01 eV on average (under 1%), and by 0.17 eV at most.", "Energies are electronic ones, extrapolated to no smearing, with no zero-point, thermal or entropy terms and no spin–orbit coupling. They hold for this slab and coverage, and the slab's size wasn't varied for this case."], "reacting_bonds": {"site_and_mechanism": "SiH₃ goes to a surface Ge atom and SiH₃ to the other", "bonds_to_form": ["Si159–Ge12", "Si160–Ge11"], "bonds_to_break": ["Si159–Si160"]}, "outcome": "One saddle was found on the path.", "values": [{"quantity": "barrier", "definition": "The energy of the saddle less that of the path's start.", "eV": {"r²SCAN+rVV10": 0.38, "HSE06-D3(BJ)": 0.33, "rev-vdW-DF2": 0.43, "RPBE": 0.67}, "agreement": "The slab's 3 methods with dispersion span 0.10 eV, or 26% of r²SCAN+rVV10's value.", "zero_point_term_to_add_eV": {"r²SCAN+rVV10": 0.02}}, {"quantity": "saddle's energy from the gas", "definition": "The energy of the saddle less that of the reactants apart. It's negative where the saddle lies below the gas's level.", "eV": {"r²SCAN+rVV10": -0.05, "HSE06-D3(BJ)": -0.28, "rev-vdW-DF2": 0.05, "RPBE": 0.89}, "agreement": "The slab's 3 methods with dispersion disagree on the sign, and span 0.33 eV. RPBE, without dispersion, has the opposite sign to r²SCAN+rVV10.", "zero_point_term_to_add_eV": {"r²SCAN+rVV10": 0.04}}, {"quantity": "reverse barrier", "definition": "The energy of the saddle less that of the path's end.", "eV": {"r²SCAN+rVV10": 1.96, "HSE06-D3(BJ)": 1.93, "rev-vdW-DF2": 1.66, "RPBE": 1.94}, "agreement": "The slab's 3 methods with dispersion span 0.30 eV, or 15% of r²SCAN+rVV10's value.", "zero_point_term_to_add_eV": {"r²SCAN+rVV10": 0.0}}, {"quantity": "largest rise", "definition": "Each method's own largest rise from one state to a later one, between the reactants and the products, among the states that it calculated. In r²SCAN+rVV10 it's from the path's start to the saddle.", "eV": {"r²SCAN+rVV10": 0.38, "HSE06-D3(BJ)": 0.33, "rev-vdW-DF2": 0.43, "RPBE": 0.89}, "agreement": "The slab's 3 methods with dispersion span 0.10 eV, or 26% of r²SCAN+rVV10's value.", "zero_point_term_to_add_eV": {"r²SCAN+rVV10": 0.02}}, {"quantity": "adsorption energy", "definition": "The energy of the path's start less that of the reactants apart. It's negative where the gas binds, before it reacts. Only places near the reacting sites were searched.", "eV": {"r²SCAN+rVV10": -0.43, "HSE06-D3(BJ)": -0.61, "rev-vdW-DF2": -0.39, "RPBE": 0.22}, "agreement": "The slab's 3 methods with dispersion agree on the sign, and span 0.22 eV, or 51% of r²SCAN+rVV10's value. RPBE, without dispersion, has the opposite sign to r²SCAN+rVV10.", "zero_point_term_to_add_eV": {"r²SCAN+rVV10": 0.02}}, {"quantity": "reaction energy", "definition": "The energy of the path's end less that of the reactants apart. It's negative where the step releases energy. The product is the minimum in which this path ends, and may not be the lowest.", "eV": {"r²SCAN+rVV10": -2.01, "HSE06-D3(BJ)": -2.21, "rev-vdW-DF2": -1.62, "RPBE": -1.05}, "agreement": "The slab's 3 methods with dispersion agree on the sign, and span 0.59 eV, or 29% of r²SCAN+rVV10's value. RPBE, without dispersion, has the same sign as r²SCAN+rVV10.", "zero_point_term_to_add_eV": {"r²SCAN+rVV10": 0.04}}], "rate_constants": {"about": "log₁₀ of rates in s⁻¹ over one saddle at one site, by harmonic transition-state theory. Each takes its method's energies, and r²SCAN+rVV10's quantum vibrations of the atoms that the zero-point terms cover, with those under 50 cm⁻¹ raised to that. The spread is that of the methods with dispersion. It isn't the whole error, since tunnelling, other paths, anharmonic motion and the other atoms' entropy are left out. None is given where a barrier is too low for the theory, or from a molecule that the method binds by under 3kT. They haven't been checked against measurements, and aren't rates of growth or etching.", "tables": [{"of": "From the gas over the saddle. It's for a free site and an ideal gas at 1 Torr, and holds while adsorbed molecules mostly desorb again. None is given where they would mostly fill the site.", "rates": [{"celsius": 300, "log10_per_second": {"r²SCAN+rVV10": 1.1, "HSE06-D3(BJ)": 3.2, "rev-vdW-DF2": 0.3, "RPBE": -7.1}, "spread_in_decades": 2.9}, {"celsius": 400, "log10_per_second": {"r²SCAN+rVV10": 1.2, "HSE06-D3(BJ)": 2.9, "rev-vdW-DF2": 0.5, "RPBE": -5.8}, "spread_in_decades": 2.4}, {"celsius": 500, "log10_per_second": {"r²SCAN+rVV10": 1.2, "HSE06-D3(BJ)": 2.8, "rev-vdW-DF2": 0.6, "RPBE": -4.9}, "spread_in_decades": 2.2}]}, {"of": "From the path's start over the saddle. The molecule can desorb instead, so this doesn't rank gases by how readily they react.", "rates": [{"celsius": 300, "log10_per_second": {"r²SCAN+rVV10": 8.1, "HSE06-D3(BJ)": 8.6, "rev-vdW-DF2": 7.6, "RPBE": null}, "spread_in_decades": 1.0}, {"celsius": 400, "log10_per_second": {"r²SCAN+rVV10": 8.6, "HSE06-D3(BJ)": 9.0, "rev-vdW-DF2": 8.2, "RPBE": null}, "spread_in_decades": 0.8}, {"celsius": 500, "log10_per_second": {"r²SCAN+rVV10": 9.0, "HSE06-D3(BJ)": 9.3, "rev-vdW-DF2": 8.7, "RPBE": null}, "spread_in_decades": 0.6}]}, {"of": "Backwards from the path's end over the saddle.", "rates": [{"celsius": 300, "log10_per_second": {"r²SCAN+rVV10": -5.4, "HSE06-D3(BJ)": -5.1, "rev-vdW-DF2": -2.8, "RPBE": -5.2}, "spread_in_decades": 2.6}, {"celsius": 400, "log10_per_second": {"r²SCAN+rVV10": -2.9, "HSE06-D3(BJ)": -2.6, "rev-vdW-DF2": -0.6, "RPBE": -2.7}, "spread_in_decades": 2.3}, {"celsius": 500, "log10_per_second": {"r²SCAN+rVV10": -1.0, "HSE06-D3(BJ)": -0.7, "rev-vdW-DF2": 1.0, "RPBE": -0.8}, "spread_in_decades": 2.0}]}]}, "notes": ["Where two minima follow each other on the path, the saddle between them wasn't located. They can differ in conformation or in bonding.", "HSE06-D3(BJ)'s values are less sure, since the program warned of the path's start (dispersion reference change)."], "states": {"about": "All of these are r²SCAN+rVV10's, unless a key names another method. An atom's number is its place in the cell, and a bonded neighbour is any atom within about 1.3 times the sum of the covalent radii, which at a saddle can be a mere contact. Energies count from the surface before the step, with any arriving gas far away. An imaginary wavenumber is from DFT's curvature along a direction that the optimiser's model gave, so its size is a lower limit. Stiff vibrations are the harmonic ones above 1300 cm⁻¹, of the atoms around the reacting bonds alone. Bader's charges are left out where their basins were doubtful, and on a slab with covalent bonds between like atoms, where their signs can mislead. Löwdin's are on another scale, and are too positive by the electrons that their orbitals miss, as their mean shows. A slab's gap and edges are those of the whole thin slab at its k-points, surface states and underside included, so they aren't the material's own. Those points omit Γ, so they can overstate even the slab's gap, and serve only to compare states. Where a molecule has no bound empty level, its LUMO is a state of its box. The dipole is the whole cell's, and is positive where its positive end is on top.", "in_order": [{"state": "the surface before the step", "is": "a minimum", "bonded_neighbours_Å": {"Ge11": "Ge27 2.49, Ge12 2.50, Sn23 2.68", "Ge12": "Ge24 2.43, Ge28 2.47, Ge11 2.50"}, "loewdin_charges_e": {"Ge11": -0.13, "Ge12": 0.21, "mean of all atoms": 0.03}, "gap_eV": {"r²SCAN+rVV10": 0.98, "HSE06-D3(BJ)": 1.35}, "band_edges_from_the_vacuum_eV": {"r²SCAN+rVV10": {"highest_filled": -4.95, "lowest_empty": -3.97}, "HSE06-D3(BJ)": {"highest_filled": -5.1, "lowest_empty": -3.75}}, "dipole_e_Å": 0.23}, {"state": "the arriving gas", "is": "a molecule of Si₂H₆", "lengths_Å": {"Si159–Si160": 2.34}, "stiff_vibrations_per_cm": [2209, 2214, 2215, 2216, 2224, 2225], "bonded_neighbours_Å": {"Si159": "H164 1.48, H165 1.48, H166 1.48, Si160 2.34", "Si160": "H163 1.48, H162 1.48, H161 1.48, Si159 2.34"}, "loewdin_charges_e": {"Si159": 0.4, "Si160": 0.4, "mean of all atoms": 0.05}, "homo_lumo_gap_eV": {"r²SCAN+rVV10": 7.19, "HSE06-D3(BJ)": 7.45}}, {"state": "the path's start", "is": "a minimum", "energy_eV": -0.43, "lengths_Å": {"Si159–Ge12": 3.26, "Si160–Ge11": 4.15, "Si159–Si160": 2.34}, "stiff_vibrations_per_cm": [1919, 2209, 2216, 2227, 2231, 2239], "bonded_neighbours_Å": {"Ge11": "Ge27 2.50, Ge12 2.54, Sn23 2.69", "Ge12": "Ge24 2.45, Ge28 2.48, Ge11 2.54", "Si159": "H166 1.48, H165 1.49, H164 1.53, Si160 2.34", "Si160": "H163 1.48, H162 1.48, H161 1.48, Si159 2.34"}, "loewdin_charges_e": {"Ge11": -0.16, "Ge12": 0.2, "Si159": 0.44, "Si160": 0.4, "mean of all atoms": 0.03}, "gap_eV": {"r²SCAN+rVV10": 1.26, "HSE06-D3(BJ)": 1.64}, "dipole_e_Å": 0.5}, {"state": "the saddle", "is": "a saddle", "energy_eV": -0.05, "lengths_Å": {"Si159–Ge12": 2.81, "Si160–Ge11": 3.39, "Si159–Si160": 2.49}, "angles_deg": {"Si160–Si159–Ge12": 62, "Si159–Si160–Ge11": 114}, "imaginary_wavenumber_per_cm": 108, "stiff_vibrations_per_cm": [2130, 2199, 2225, 2230, 2236, 2260], "bonded_neighbours_Å": {"Ge11": "Ge27 2.48, Ge12 2.61, Sn23 2.68", "Ge12": "Ge24 2.47, Ge28 2.50, Ge11 2.61, Si160 2.73, Si159 2.81", "Si159": "H164 1.48, H166 1.48, H165 1.48, Si160 2.49, Ge12 2.81", "Si160": "H162 1.48, H163 1.48, H161 1.50, Si159 2.49, Ge12 2.73"}, "loewdin_charges_e": {"Ge11": -0.14, "Ge12": 0.1, "Si159": 0.45, "Si160": 0.46, "mean of all atoms": 0.03}, "gap_eV": {"r²SCAN+rVV10": 1.29, "HSE06-D3(BJ)": 1.68}, "dipole_e_Å": 0.45}, {"state": "intermediate 1", "is": "a minimum", "energy_eV": -0.27, "lengths_Å": {"Si159–Ge12": 2.43, "Si160–Ge11": 3.08, "Si159–Si160": 3.07}, "other_bonds_since_the_reactants": "Ge12–Si160 formed"}, {"state": "the path's end", "is": "a minimum", "energy_eV": -2.01, "lengths_Å": {"Si159–Ge12": 2.38, "Si160–Ge11": 2.37, "Si159–Si160": 4.2}, "stiff_vibrations_per_cm": [2197, 2199, 2209, 2210, 2213, 2215], "bonded_neighbours_Å": {"Ge11": "Si160 2.37, Ge27 2.42, Ge12 2.50, Sn23 2.61", "Ge12": "Si159 2.38, Ge24 2.45, Ge28 2.47, Ge11 2.50", "Si159": "H165 1.49, H164 1.49, H166 1.49, Ge12 2.38", "Si160": "H161 1.49, H162 1.49, H163 1.49, Ge11 2.37"}, "loewdin_charges_e": {"Ge11": -0.09, "Ge12": -0.01, "Si159": 0.43, "Si160": 0.43, "mean of all atoms": 0.03}, "gap_eV": {"r²SCAN+rVV10": 1.61, "HSE06-D3(BJ)": 1.99}, "dipole_e_Å": 0.3}]}, "structures": {"about": "Positions in Å of the reacting groups and the atoms that hold them, with the vacuum along +z. The slab is periodic in its plane, so two bonded atoms may be printed a cell apart. The minima and saddles are r²SCAN+rVV10's.", "the path's start": "Ge11 8.66 8.27 16.37; Ge12 11.04 8.08 15.50; Sn23 8.05 6.24 14.72; Ge24 11.86 5.94 14.62; Ge27 8.30 9.93 14.54; Ge28 11.96 10.10 14.41; Si159 12.80 7.41 18.17; Si160 11.00 6.37 19.23; H161 11.52 5.29 20.10; H162 10.29 7.38 20.05; H163 10.07 5.80 18.23; H164 12.25 8.39 17.13; H165 13.60 8.25 19.09; H166 13.69 6.48 17.42", "the saddle": "Ge11 8.58 8.26 16.34; Ge12 11.08 8.08 15.61; Sn23 8.04 6.23 14.68; Ge24 11.83 5.95 14.61; Ge27 8.29 9.93 14.52; Ge28 11.94 10.11 14.43; Si159 13.47 8.07 17.09; Si160 11.32 8.12 18.33; H161 12.32 8.05 19.45; H162 10.60 9.41 18.47; H163 10.48 6.91 18.43; H164 13.95 8.11 15.69; H165 13.98 9.27 17.80; H166 13.91 6.80 17.71", "the path's end": "Ge11 8.87 8.20 15.91; Ge12 11.36 8.09 15.81; Sn23 8.04 6.09 14.62; Ge24 11.84 6.00 14.62; Ge27 8.29 10.05 14.46; Ge28 11.96 10.07 14.45; Si159 12.25 8.19 18.01; Si160 8.06 8.50 18.12; H161 8.15 7.22 18.87; H162 8.87 9.53 18.83; H163 6.65 8.94 18.08; H164 13.71 7.90 17.98; H165 12.03 9.54 18.59; H166 11.57 7.18 18.86"}, "run_times": ["relaxations with the learned potential PET-MAD and D3(BJ) (158 atoms): 54 s on 8 vCPUs (AMD EPYC).", "r²SCAN+rVV10 relaxation in our DFT code, with the learned potential PET-MAD choosing the steps, 6 runs (158 to 166 atoms): 229 to 363 s each on 16 vCPUs (AMD EPYC, Intel Xeon).", "r²SCAN+rVV10 single point in our DFT code, with a search for lower electronic states, 10 runs (158 to 166 atoms): 249 to 897 s each on 16 vCPUs (AMD EPYC, Intel Xeon).", "search for the step's paths with the learned potential PET-MAD and D3(BJ) (166 atoms): 8,106 s on 16 vCPUs (AMD EPYC).", "r²SCAN+rVV10 relaxation of a molecule in our DFT code, with the learned potential PET-MAD choosing the steps (8 atoms): 16 s on 8 vCPUs (AMD EPYC).", "r²SCAN+rVV10 single point of a molecule in our DFT code, with a search for lower electronic states (8 atoms): 25 s on 8 vCPUs (AMD EPYC).", "r²SCAN+rVV10 search for saddles and their ends in our DFT code, with the learned potential PET-MAD choosing the steps (166 atoms): 3,262 s on 16 vCPUs (AMD EPYC).", "rev-vdW-DF2 single point of a molecule in our DFT code, with a search for lower electronic states (8 atoms): 11 s on 8 vCPUs (AMD EPYC).", "RPBE single point of a molecule in our DFT code, with a search for lower electronic states (8 atoms): 6 s on 8 vCPUs (AMD EPYC).", "HSE06-D3(BJ) single point of a molecule in our DFT code, with a search for lower electronic states (8 atoms): 13 s on 8 vCPUs (AMD EPYC).", "rev-vdW-DF2 single point in our DFT code, with a search for lower electronic states (158 atoms): 575 s on 16 vCPUs (Intel Xeon).", "RPBE single point in our DFT code, with a search for lower electronic states (158 atoms): 244 s on 16 vCPUs (AMD EPYC).", "a run of our DFT code that needed more memory (158 atoms): 642 s on 16 vCPUs (AMD EPYC).", "HSE06-D3(BJ) single point in our DFT code, with a search for lower electronic states (158 atoms): 50 s on one H100.", "rev-vdW-DF2 single points on 3 structures in our DFT code, with a search for lower electronic states (166 atoms): 819 s on 16 vCPUs (AMD EPYC).", "RPBE single points on 3 structures in our DFT code, with a search for lower electronic states (166 atoms): 681 s on 16 vCPUs (Intel Xeon).", "HSE06-D3(BJ) single points on 3 structures in our DFT code, with a search for lower electronic states (166 atoms): 126 s on one H100.", "r²SCAN+rVV10 force constants by finite differences in our DFT code, 4 runs (158 to 166 atoms): 1,915 to 9,155 s each on 16 vCPUs (AMD EPYC, Intel Xeon).", "r²SCAN+rVV10 force constants by finite differences in our DFT code (8 atoms): 80 s on 8 vCPUs (AMD EPYC)."]}